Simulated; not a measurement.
{"formula": "C8H11FeO5", "space_group": "P2_1/m", "property": "magnetocrystalline anisotropy and orbital moments", "method": {"name": "r²SCAN with spin–orbit coupling, in the projected form, by second variation, without the spins' canting", "program": "dft", "known_error": "On insulators with first-row d³ or high-spin d⁵ ions in our tests, it missed the measured anisotropy by up to 0.35 meV per magnetic atom. On eight of those in the DFT code, second variation missed by up to 0.13 meV, which was half of that crystal's measured value, and gave the wrong sign for one with a tiny anisotropy. r²SCAN has no unique form for spins that can tilt. On 60 random magnets with small cells, in the DFT code but with older PAW data and coarser k-meshes, the spin–orbit part in its multicollinear form, which we trust less, differed from the projected form's by a median of 21%, and had the other sign for 6."}, "notes": ["These values belong to the calculated collinear order, which may well not be the real one, and another order would have others.", "The anisotropy is for 0 K, and includes the dipolar energy. We haven't tested the orbital moments against measurements.", "An element's sites are numbered as they come in the structure.", "The remaining notes are on the crystal's structure and ground state.", "Without a U, the gap in r²SCAN+rVV10 of a compound with moments on an open d shell can be several times too narrow.", "r²SCAN+rVV10 can choose the wrong magnetic order, or give one to a crystal that really has none."], "caution": "Some of these results are doubtful; see the notes after them.", "values": {"anisotropy_constant_MJ_per_m3": 0.1, "anisotropy_energy_meV_per_magnetic_atom": 0.14, "easy_axis": "[0.24 0 1]", "direction_is_clear_of_the_known_error": false, "orbital_moments_μB": {"spins along [0.24 0 1]": {"Fe": 0.016}, "spins along [1 0 0.08]": {"Fe": 0.014}}}, "structure": {"cell": {"a": 7.713, "b": 6.885, "c": 8.499, "beta": 107.2}, "sites": [["Fe", "2a", 0, 0, 0], ["H", "2e", 0.1698, 0.25, 0.1923], ["H", "2e", 0.4381, 0.25, 0.0583], ["H", "2e", 0.5813, 0.25, 0.5515], ["H", "4f", 0.1499, 0.5622, 0.6033], ["H", "4f", 0.2853, 0.0625, 0.503], ["H", "4f", 0.4283, 0.0619, 0.8083], ["H", "4f", 0.4345, 0.0585, 0.2928], ["C", "2e", 0.5629, 0.25, 0.1626], ["C", "2e", 0.713, 0.25, 0.5246], ["C", "2e", 0.7165, 0.25, 0.0845], ["C", "2e", 0.8484, 0.25, 0.6953], ["C", "4f", 0.28, 0.5672, 0.5755], ["C", "4f", 0.436, 0.5665, 0.7355], ["O", "2e", 0.1169, 0.25, 0.0742], ["O", "4f", 0.1024, 0.5877, 0.2371], ["O", "4f", 0.227, 0.5873, 0.9485]], "relaxed_in": "r²SCAN+rVV10", "starting_structure": "a measured one from the Crystallography Open Database"}, "ground_state": {"method": "r²SCAN+rVV10", "program": "dft", "energy_above_hull_meV_per_atom": 104, "magnetic_order": "antiferromagnetic"}, "notes_on_the_results": {"notes": ["In the calculated order, spins are opposed in all of the Fe–Fe pairs at 3.44 Å. The real crystal's pattern can be another.", "Spin–orbit coupling is added to the collinear state by second variation. In r²SCAN the spin moments within atomic spheres are Fe ±3.92, O2 ±0.06, O3 ±0.06 μB. Without spin–orbit coupling, and on a rough k-mesh, the gap is about 1.7 eV.", "The easiest direction comes out as [0.24 0 1]. Spins along [1 0 0.08] cost 0.136 meV per magnetic atom more, and along b, the hardest, 0.137. The barrier between the first two is K = 0.101 MJ/m³. In our tests on insulators semilocal functionals have missed by as much as this K, so which direction is easiest is in some doubt.", "In meV per magnetic atom, the energy along [1 0 0.08] less that along [0.24 0 1] is made of +0.134 from spin–orbit coupling in second variation and +0.002 from the dipolar fields between the atoms (without a sample's shape). Half the change in each element's spin–orbit energy is Fe +0.111, H +0.000, C +0.000, O +0.021. That splits what two elements cause together equally between them, and would add up to the first part if second order were exact.", "Orbital moments are means over a site's atoms, projected on orthogonalised (Löwdin) atomic orbitals, in second variation, and positive where parallel to the atom's spin.", "The dipolar part is summed over the spin density of the run without spin–orbit coupling. It leaves out each atom's field on itself, taking an atom to be all the points that lie nearest to it. With touching spheres as the atoms, it would be +0.003 meV per magnetic atom, in place of +0.002.", "In its projected form, r²SCAN sees the spin density only along the direction that is being tested, so a tilt of the spins away from that direction has no exchange field. Symmetry lets the spins cant when they lie along some of these directions. The projected form leaves out the energy of that canting, which can exceed the whole anisotropy, and reverse its sign. Second variation in the multicollinear form, which includes canting but can also give an ion a false anisotropy, above all one of spin ½, would make the whole energy along [1 0 0.08] less that along [0.24 0 1] +0.356 meV per magnetic atom, in place of +0.136.", "The finest k-mesh has 192 points, with a smearing of 0.05 eV. The directions are compared by their free energies at that smearing. The PAW data and the cutoff, of 594 eV, are the defaults of the DFT code."]}, "run_times": {"this_property": ["r²SCAN single point (50 atoms, 24 k-points, spin-polarised): 18 s on 8 vCPUs (Intel Xeon).", "NumPy and SciPy, dipolar sum over the spin density: 36 s on 8 vCPUs (Intel Xeon).", "r²SCAN single point with force-theorem magnetic anisotropy, continued from the converged state, 3 runs (50 atoms, 24 k-points, spin-polarised): from 64 s to 4.3 min (192-point k-mesh for the non-self-consistent bands) on 8 vCPUs (Intel Xeon), summing to 8.5 min.", "Together these used 75 vCPU-minutes."]}}